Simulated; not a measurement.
{"formula": "MgRuF6", "space_group": "R-3", "property": "orbital make-up of the electronic states", "method": {"name": "r²SCAN, with Löwdin's projections of the states", "program": "our DFT code", "known_error": "In our tests on 61 crystals, our DFT code and VASP agreed within 0.05 eV on a centre and 1 point on a share nine times in ten, but another choice of orbitals often changes a share by 10 to 60% of itself, and typically moves a centre by 0.1 eV, or by 0.3 for an early metal's d and 0.7 for a metal's p."}, "notes": ["Our DFT code projects the states on free atoms' orbitals, made orthogonal by Löwdin's method, and our own script averages over energy, so counts and shares are approximate.", "A shell's centre is the mean energy of the middle 80% of its filled states, over all its element's atoms, and its marks are the means around their 10% and 90% points. Its count includes its share of the bonds, so a formally empty shell has one too.", "What a shell has below the lowest energy that is counted, as in the 2s bands of N, O and F, is left out, so its count can be short.", "Energies are from the valence-band top, and states are counted down to −12 eV. A shell may have gaps between its marks, so its centre is a mean and needn't be a level. Weight in a distant band can pull a mark far out, and the centre too.", "The shares of the highest filled and the lowest empty state are means over any states that are degenerate with them. Those within 0.3 eV can differ, since a flatter band nearby can outweigh that state.", "The rest of the states lies in shells that aren't named, such as most elements' outer s, or in no orbital, as between the atoms. Most metals' empty p shells aren't projected on, so their neighbours' counts and shares take in part of that weight.", "The remaining notes are on the crystal's structure and ground state.", "r²SCAN can choose the wrong magnetic order, or give one to a crystal that really has none."], "caution": "The crystal's structure or ground state is in some doubt; see the notes after the results.", "values": {"filled_shells": {"Ru 4d": {"electrons_per_atom": 5.5, "centre_eV": -4.05, "lower_mark_eV": -7.5, "upper_mark_eV": -0.3}, "F 2p": {"electrons_per_atom": 5.6, "centre_eV": -4.88, "lower_mark_eV": -7.0, "upper_mark_eV": -3.4}}, "shares_within_0.3_eV_of_the_valence_band_top_percent": {"Ru 4d": 72, "F 2p": 26, "the rest": 2}, "shares_within_0.3_eV_of_the_conduction_band_bottom_percent": {"Ru 4d": 75, "F 2p": 23, "the rest": 2}, "shares_of_the_highest_filled_state_percent": {"Ru 4d": 71, "F 2p": 27, "the rest": 2}, "shares_of_the_lowest_empty_state_percent": {"Ru 4d": 76, "F 2p": 21, "the rest": 2}}, "structure": {"cell": {"a": 5.036, "c": 13.68}, "sites": [["Mg", "3a", 0, 0, 0], ["Ru", "3b", 0, 0, 0.5], ["F", "18f", 0.0075, 0.378, 0.2493]], "relaxed_in": "r²SCAN", "starting_structure": "a calculated one, made by putting other elements into a structure from the Materials Project or the Crystallography Open Database and relaxing it with the learned potential PET-OMat"}, "ground_state": {"method": "r²SCAN", "program": "our DFT code", "energy_above_hull_meV_per_atom": 0, "magnetic_order": "antiferromagnetic", "kind_of_order_is_decided_in_this_method": false}, "notes_on_the_results": {"notes": ["The remaining notes are on the crystal's structure and ground state.", "The magnetic order is undecided, since the lowest states are too close to rank with confidence.", "A distortion to a lower symmetry strains the crystal by up to 1.0% and shifts atoms by up to 0.03 Å, which is averaged out in the structure that is given.", "Without a U, the gap in r²SCAN of a compound with moments on an open d shell can be several times too narrow.", "The ground state leaves out spin–orbit coupling, which is strong on Ru, and can change or remove the moments, and with them the order and any gap."]}, "run_times": {"this_property": ["Our DFT code, r²SCAN single point with density of states (16 atoms, 196 k-points, 1,092-point k-mesh for the density of states, spin-polarised): 68 s on 16 vCPUs (AMD EPYC)."]}}